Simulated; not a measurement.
{"formula": "YCuIn", "space_group": "P-62m", "property": "pair of antisites", "of": {"defect": "Cu and In on each other's sites", "charge": 0}, "method": {"name": "r²SCAN supercell, relaxed in a fixed cell", "program": "dft", "known_error": "It wasn't checked against measurement; in our tests larger cells changed it by up to 0.52 eV, and may change it by more where the two atoms aren't neighbours or leave their sites."}, "notes": ["Two nearby atoms of unlike elements, from among Cu, In and Y, were exchanged in a supercell of 54 atoms that repeats every 10.8 Å, and all atoms were relaxed in the fixed cell.", "An element's sites are numbered in the order in which the structure lists them."], "structure": {"cell": {"a": 7.488, "c": 3.878}, "sites": [["Y", "3f", 0.4096, 0, 0], ["Cu", "1a", 0, 0, 0], ["Cu", "2d", "1/3", "2/3", 0.5], ["In", "3g", 0.7449, 0, 0.5]], "relaxed_in": "r²SCAN", "starting_structure": "a calculated one from the Materials Project"}, "values": {"energy_to_exchange_two_nearby_atoms_eV": 0.82}, "ground_state": {"method": "r²SCAN", "program": "dft", "energy_above_hull_meV_per_atom": 0, "magnetic_order": "none"}, "notes_on_the_results": {"notes": ["The cheapest pair that stays exchanged is Cu2–In (2.83 Å), whose exchange takes 0.82 eV.", "The mean distance to the atoms that were nearest to each site goes from 2.93 to 3.02 Å with In on Cu2's site (6 Y, 1 Cu and 2 In, which end at 2.82 to 3.15 Å) and from 2.78 to 2.71 Å with Cu on In's site (3 Cu and 1 In).", "A learned potential (PET-OMat) gave DFT its first guesses, and found no other low minimum by pushing the atoms around this pair, leaving aside any in which it goes back. Also relaxed: Cu1–In (2.72 Å), 0.48 eV higher; Cu1–Y (4.94 Å), 2.83 eV higher; Cu1–Y (4.42 Å), 3.69 eV higher. Part of that comparison is only on the relaxation's coarser k-points. Cu2–Y (2.98 Å) and Cu1–Y (3.07 Å) don't count, since on relaxing one of the two atoms goes back to its own site. Further pairs were relaxed only with that potential, which puts In–Y (3.17 Å), In–Y (3.31 Å), Cu2–Y (6.24 Å) and 2 more higher, though it can misrank them."]}, "run_times": {"this_property": ["The learned potential PET-OMat, relaxations of a supercell with an antisite pair, 2 runs (54 atoms): 34 s (6 defect positions) and 68 s (5 defect positions) on 16 vCPUs.", "r²SCAN relaxation in a fixed cell, 9 runs (54 atoms, 3×3×3 k-mesh): from 65 s (4 steps) to 4.3 min (15 steps) on 16 vCPUs (AMD EPYC), summing to 17 min.", "r²SCAN single point, 17 runs: from 52 s (9 atoms, 1,050 k-points) to 6.8 min (54 atoms, 3×3×3 k-mesh, spin-polarised) on 16 vCPUs (AMD EPYC), summing to 67 min.", "r²SCAN single point (9 atoms, 162 k-points): 20 s on 4 vCPUs (AMD EPYC).", "Together these used 23 vCPU-hours.", "Its runs, timed or not, include those on the perfect crystal."]}}